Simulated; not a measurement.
{"formula": "RbK5Br6", "space_group": "C2/m", "property": "band gap", "method": {"name": "HSE06, without phonons or spin–orbit coupling, but for the values that name the coupling", "program": "dft"}, "notes": ["The change that spin–orbit coupling makes to the gap is from HSE06 made self-consistent with it."], "values": {"band_gap_eV": 5.64, "gap_type": "direct", "valence_top_at": "Γ", "conduction_bottom_at": "Γ", "least_direct_gap_eV": 5.64, "band_gap_with_spin_orbit_eV": 5.47, "least_direct_gap_with_spin_orbit_eV": 5.47}, "structure": {"cell": {"a": 8.077, "b": 13.987, "c": 8.074, "beta": 109.49}, "sites": [["Rb", "2a", 0, 0, 0], ["K", "2d", 0, 0.5, 0.5], ["K", "4g", 0, 0.3329, 0], ["K", "4h", 0, 0.1649, 0.5], ["Br", "4i", 0.2563, 0, 0.746], ["Br", "8j", 0.2446, 0.3296, 0.7456]], "relaxed_in": "r²SCAN+rVV10", "starting_structure": "a calculated one from the Alexandria database"}, "ground_state": {"method": "r²SCAN+rVV10", "program": "dft", "energy_above_hull_meV_per_atom": 3, "band_gap_eV": 5.0, "magnetic_order": "none"}, "notes_on_the_results": {"on_the_method": {"known_error": "In our tests on ten ionic halides to which it gave 4 to 6 eV, HSE06 was 1.1 to 2.6 eV narrower than the measured band gap."}}, "run_times": {"this_property": ["HSE06 single point with band energies, 2 runs (12 atoms): 11 s (8 k-points, bands at 3 k-points) and 15 s (18 k-points, bands at 4 k-points) on 16 vCPUs.", "r²SCAN+SOC single point with band energies (12 atoms, 20 k-points, with a search for the band edges over many further k-points): 15 s on 16 vCPUs (Intel Xeon).", "HSE06+SOC single point (12 atoms, 8 k-points): 24 s on 16 vCPUs (AMD EPYC).", "r²SCAN single point, 2 runs (12 atoms): 7 s (3×3×3 k-mesh) and 20 s (96 k-points) on 4 vCPUs.", "r²SCAN single point with band energies (12 atoms, 3×3×3 k-mesh, bands at 75 k-points): 6 s on 16 vCPUs (AMD EPYC).", "r²SCAN single point with band energies (12 atoms, 3×3×3 k-mesh, bands at 5 k-points): 20 s on 4 vCPUs (Intel Xeon).", "Together these used 22 vCPU-minutes."]}}